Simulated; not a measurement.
{"formula": "TlAlSe2", "space_group": "C2/c", "property": "Bader charges", "method": {"name": "r²SCAN+rVV10, with Bader's analysis of the density", "program": "our DFT code", "known_error": "In our tests on over 100 crystals, our DFT code's and VASP's mean charges of an element differed by 0.01 e in the median, and by about 0.3 e at most, in perchlorates, where our DFT code's match a calculation with all the electrons."}, "notes": ["A Bader charge is not an oxidation state: in a salt it's usually smaller, and in an alloy it also counts how the atoms share the space.", "Our own script averages the atoms' charges, and gives any maximum of the density on a bond between two like atoms of a non-metal or metalloid to those atoms.", "The values leave out spin–orbit coupling.", "The remaining notes are on the crystal's structure and ground state.", "The gap in r²SCAN+rVV10 is typically 20 to 30% too narrow, by our tests.", "With spin–orbit coupling a gap in r²SCAN+rVV10 is usually too narrow, so it needn't be nearer the real one than the gap without."], "caution": "The crystal's structure or ground state is in some doubt; see the notes after the results.", "structure": {"cell": {"a": 10.74, "b": 10.735, "c": 15.628, "beta": 100.29}, "sites": [["Tl", "8f", 0.0399, 0.1915, 0.3892], ["Tl", "8f", 0.2156, 0.4411, 0.1177], ["Al", "8f", 0.101, 0.1874, 0.6617], ["Al", "8f", 0.1461, 0.4342, 0.8401], ["Se", "4e", 0, 0.4323, 0.25], ["Se", "4e", 0, 0.9474, 0.25], ["Se", "8f", 0.0457, 0.3112, 0.9347], ["Se", "8f", 0.2049, 0.0634, 0.5687], ["Se", "8f", 0.242, 0.1902, 0.2477]], "relaxed_in": "r²SCAN+rVV10", "starting_structure": "a calculated one from the Materials Project"}, "values": {"mean_charges_e": {"Tl": 0.62, "Al": 2.23, "Se": -1.42}, "mean_basin_volumes_Å3": {"Tl": 30.9, "Al": 6.1, "Se": 36.9}}, "ground_state": {"method": "r²SCAN+rVV10", "program": "our DFT code", "energy_above_hull_meV_per_atom": 0, "magnetic_order": "none"}, "notes_on_the_results": {"notes": ["The remaining notes are on the crystal's structure and ground state.", "The ground state's band edges weren't searched for again with spin–orbit coupling, so its gap with that may be too wide."]}, "run_times": {"this_property": ["Our DFT code, r²SCAN+rVV10 single point with Bader charges (32 atoms, 48 k-points): 47 s on 16 vCPUs (Intel Xeon)."]}}